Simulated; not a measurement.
{"formula": "Ni3AsP", "space_group": "P2_1/c", "property": "orbital make-up of the electronic states", "method": {"name": "r²SCAN, with Löwdin's projections of the states", "program": "our DFT code", "known_error": "In our tests on 61 crystals, our DFT code and VASP agreed within 0.05 eV on a centre and 1 point on a share nine times in ten, but another choice of orbitals often changes a share by 10 to 60% of itself, and typically moves a centre by 0.1 eV, or by 0.3 for an early metal's d and 0.7 for a metal's p."}, "notes": ["Our DFT code projects the states on free atoms' orbitals, made orthogonal by Löwdin's method, and our own script averages over energy, so counts and shares are approximate.", "A shell's centre is the mean energy of the middle 80% of its filled states, over all its element's atoms, and its marks are the means around their 10% and 90% points. Its count includes its share of the bonds, so a formally empty shell has one too.", "Energies are from the Fermi level, and states are counted down to −12 eV, or −17 for As 4s, As 4p and P 3p. A shell may have gaps between its marks, so its centre is a mean and needn't be a level. Weight in a distant band can pull a mark far out, and the centre too.", "Densities of states are of both spins, and are converged to about 5%, except beside narrow peaks and in dips. Those at the Fermi level are averaged over about 0.1 eV, so beside a steep edge they take in its tail.", "The rest of the states lies in shells that aren't named, such as most elements' outer s, or in no orbital, as between the atoms. Most metals' empty p shells aren't projected on, so their neighbours' counts and shares take in part of that weight."], "values": {"filled_shells": {"Ni 3d": {"electrons_per_atom": 8.8, "centre_eV": -2.55, "lower_mark_eV": -4.7, "upper_mark_eV": -1.1}, "As 4s": {"electrons_per_atom": 1.7, "centre_eV": -11.68, "lower_mark_eV": -13.1, "upper_mark_eV": -6.1}, "As 4p": {"electrons_per_atom": 3.6, "centre_eV": -4.21, "lower_mark_eV": -6.8, "upper_mark_eV": -1.1}, "P 3p": {"electrons_per_atom": 3.8, "centre_eV": -5.75, "lower_mark_eV": -7.8, "upper_mark_eV": -2.1}}, "states_at_the_fermi_level_per_eV_per_atom": 0.38, "mean_states_per_eV_per_atom_in_ranges_from_the_fermi_level": {"−1.5 to 0 eV": 0.71, "−0.3 to 0 eV": 0.38, "0 to 0.3 eV": 0.43, "0 to 1.5 eV": 0.47}, "shares_at_the_fermi_level_percent": {"Ni 3d": 59, "As 4p": 15, "P 3p": 12, "As 4s": 3, "the rest": 10}, "states_at_the_fermi_level_per_eV_per_atom_of_its_element": {"Ni 3d": 0.37, "As 4s": 0.052, "As 4p": 0.29, "P 3p": 0.24}}, "structure": {"cell": {"a": 6.36, "b": 5.543, "c": 7.225, "beta": 97.05}, "sites": [["Ni", "4e", 0.0938, 0.1388, 0.1127], ["Ni", "4e", 0.1977, 0.5366, 0.941], ["Ni", "4e", 0.277, 0.0435, 0.8161], ["As", "4e", 0.4553, 0.2443, 0.593], ["P", "4e", 0.0752, 0.7439, 0.6622]], "relaxed_in": "r²SCAN", "starting_structure": "a calculated one from the Alexandria database"}, "ground_state": {"method": "r²SCAN", "program": "our DFT code", "energy_above_hull_meV_per_atom": 75, "magnetic_order": "none"}, "notes_on_the_results": {"notes": ["Within 1.5 eV of the Fermi level the density of states, per eV and atom and averaged over about 0.1 eV, is highest (1.50) at the lower end of that range. Within 1.5 eV of the Fermi level it is lowest (0.35) at −0.10 eV."]}, "run_times": {"this_property": ["Our DFT code, r²SCAN single point with density of states (20 atoms, 210 k-points, 1,188-point k-mesh for the density of states): 3.1 min on 16 vCPUs (Intel Xeon)."]}}